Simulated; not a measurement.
{"formula": "Nb2CrMn3", "space_group": "R-3m", "property": "magnetic ground state among collinear orders", "method": {"name": "r²SCAN", "program": "dft", "known_error": "On metals of V to Ni other than oxides and halides in our tests, it told rightly whether a magnet has a net moment or is an antiferromagnet in 82 of 96, made strong magnets' net moments 14% too large on average, and gave moments to 13 of 22 that have no magnetic order. Its competing phases and elements may have used any of our builds. Put on one zero, their energies agreed within 0.13 meV per atom in nine of ten, but about one magnetic run in fifty ended in another state."}, "notes": ["The moments are spins alone, and a site's is that within a sphere whose radius is about 0.4 of its atom's shortest bond.", "The polarisation is averaged over about 0.1 eV.", "Moments that are too large can reverse the polarisation's sign, as they do in iron.", "r²SCAN puts the magnetic metals Cr, Fe and Co too low in energy beside many of their compounds, so one that has been made can seem unstable, most of all where that element is among its competing phases.", "In our tests r²SCAN made most magnetic metals' net moments too large, a few by over half. A weak moment can be several times too large, and even a large one may not be real."], "caution": "Some of these results are doubtful; see the notes after them.", "values": {"magnetic_order": "ferrimagnetic", "kind_of_order_is_decided_in_this_method": true, "net_moment_μB_per_formula_unit": 4.63, "magnetisation_T": 0.64, "site_moments_μB": {"Nb": -0.29, "Cr": -1.82, "Mn": 2.45}, "spin_polarisation_at_fermi_level_percent": 48, "list_of_orders": [{"order": "the ground state's order (spins opposed in all of the Cr–Mn pairs at 2.43 Å, none of the Mn–Mn pairs at 2.51 Å and none at 4.16 Å)", "energy_meV_per_magnetic_atom": 0}, {"order": "spins opposed in none of the Mn–Mn pairs at 2.51 Å and all at 4.16 Å (no moment on Cr)", "energy_meV_per_magnetic_atom": 36}, {"order": "spins opposed in 5/6 of the Cr–Mn pairs at 2.43 Å, 1/3 of the Mn–Mn pairs at 2.51 Å and 1/3 at 4.16 Å", "energy_meV_per_magnetic_atom": 57}]}, "structure": {"cell": {"a": 5.013, "c": 11.71}, "sites": [["Nb", "6c", 0, 0, 0.3747], ["Cr", "3a", 0, 0, 0], ["Mn", "9d", 0.5, 0, 0.5]], "relaxed_in": "r²SCAN", "starting_structure": "a calculated one from the Alexandria database"}, "ground_state": {"method": "r²SCAN", "program": "dft", "energy_above_hull_meV_per_atom": 48}, "notes_on_the_results": {"notes": ["By their coarse meshes of k-points, the list's energies can be several meV off.", "Spins are opposed in all of the Cr–Mn pairs at 2.43 Å and in none of the Mn–Mn pairs at 2.51 Å.", "This is the lowest state found from 15 collinear starts. The list's distances and energies, per Cr or Mn atom, are from rougher runs with fewer k-points, on the structure relaxed from parallel spins. Some spins of a parallel start turned over by themselves, so there is no relaxed parallel state to compare with. The list leaves out further states, from +94 up."]}}